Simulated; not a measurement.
{"series": "insertion in a surface bond, as the face changes (reaction: AlCH₃(g) + H* → AlH(CH₃)*; crystal: InN; cover of the other sites: H)", "what_changes": "the face", "about": "These values are gathered from the members' own records, and the series may have further members that aren't given here. A pair of members is compared in the methods that have both. The methods disagree on it if two put it in opposite orders, each by more than any stated margin, and it's otherwise too close to tell if one is within that margin. Signs are counted likewise. A percentage is null where the mean size is within the margin. Agreement between methods doesn't show that they're right.", "quantities": [{"quantity": "the saddle's energy from the gas, in eV", "methods_and_checks": ["Plane-wave PAW DFT on slabs in the DFT code, with no zero-point terms. A learned potential proposed the structures, r²SCAN+rVV10 converged them, and any other method is a single point on those. This sort of step hasn't been checked against measurements. Where 17 of our saddles' energies from the gas were set against experiments, mostly for small molecules on silicon and metals, r²SCAN+rVV10 was off by 0.38 eV on average (70% of their mean size), and too low in 16. On the same structures the error was 0.30 eV (55%) in rev-vdW-DF2, 0.28 eV (51%) in RPBE. RPBE has no dispersion term, so can put a state that dispersion binds, as it does a large adsorbed molecule, far too high. The methods' agreement is therefore also counted without it."], "members": [{"member": "(000-1), at a surface N atom, with one top atom in four uncovered", "r²SCAN+rVV10": -0.97, "HSE06-D3(BJ)": -0.68, "rev-vdW-DF2": -0.83, "RPBE": -0.28}, {"member": "(0001), at a surface In atom, with one top atom in four uncovered", "note": "Its own record lists a doubt.", "r²SCAN+rVV10": -2.18, "HSE06-D3(BJ)": -2.06, "rev-vdW-DF2": -1.81, "RPBE": -1.09}], "agreement": {"margin": 0.03, "all methods but RPBE": {"on_each_member's_sign": {"agree": 2, "disagree": 0}, "on_each_pair's_order": {"agree": 1, "disagree": 0}}, "all methods": {"on_each_member's_sign": {"agree": 2, "disagree": 0}, "on_each_pair's_order": {"agree": 1, "disagree": 0}}, "HSE06-D3(BJ) against r²SCAN+rVV10": {"on_each_member's_sign": {"agree": 2, "disagree": 0}, "on_each_pair's_order": {"agree": 1, "disagree": 0}, "mean_difference": 0.205, "mean_absolute_difference_as_percent_of_the_mean_size": 13.0, "mean_absolute_difference_in_changes_between_members_as_percent_of_their_mean_size": 14.0}, "rev-vdW-DF2 against r²SCAN+rVV10": {"on_each_member's_sign": {"agree": 2, "disagree": 0}, "on_each_pair's_order": {"agree": 1, "disagree": 0}, "mean_difference": 0.255, "mean_absolute_difference_as_percent_of_the_mean_size": 16.2, "mean_absolute_difference_in_changes_between_members_as_percent_of_their_mean_size": 19.0}, "RPBE against r²SCAN+rVV10": {"on_each_member's_sign": {"agree": 2, "disagree": 0}, "on_each_pair's_order": {"agree": 1, "disagree": 0}, "mean_difference": 0.89, "mean_absolute_difference_as_percent_of_the_mean_size": 56.5, "mean_absolute_difference_in_changes_between_members_as_percent_of_their_mean_size": 33.1}}}, {"quantity": "the reaction energy, in eV", "methods_and_checks": ["Plane-wave PAW DFT on slabs in the DFT code, with no zero-point terms. A learned potential proposed the structures, r²SCAN+rVV10 converged them, and any other method is a single point on those. This sort of step hasn't been checked against measurements. Where 17 of our saddles' energies from the gas were set against experiments, mostly for small molecules on silicon and metals, r²SCAN+rVV10 was off by 0.38 eV on average (70% of their mean size), and too low in 16. On the same structures the error was 0.30 eV (55%) in rev-vdW-DF2, 0.28 eV (51%) in RPBE. RPBE has no dispersion term, so can put a state that dispersion binds, as it does a large adsorbed molecule, far too high. The methods' agreement is therefore also counted without it."], "members": [{"member": "(000-1), at a surface N atom, with one top atom in four uncovered", "r²SCAN+rVV10": -2.95, "HSE06-D3(BJ)": -2.81, "rev-vdW-DF2": -2.55, "RPBE": -1.99}, {"member": "(0001), at a surface In atom, with one top atom in four uncovered", "note": "Its own record lists a doubt.", "r²SCAN+rVV10": -2.71, "HSE06-D3(BJ)": -2.66, "rev-vdW-DF2": -2.3, "RPBE": -1.74}], "agreement": {"margin": 0.03, "all methods but RPBE": {"on_each_member's_sign": {"agree": 2, "disagree": 0}, "on_each_pair's_order": {"agree": 1, "disagree": 0}}, "all methods": {"on_each_member's_sign": {"agree": 2, "disagree": 0}, "on_each_pair's_order": {"agree": 1, "disagree": 0}}, "HSE06-D3(BJ) against r²SCAN+rVV10": {"on_each_member's_sign": {"agree": 2, "disagree": 0}, "on_each_pair's_order": {"agree": 1, "disagree": 0}, "mean_difference": 0.095, "mean_absolute_difference_as_percent_of_the_mean_size": 3.4, "mean_absolute_difference_in_changes_between_members_as_percent_of_their_mean_size": 37.5}, "rev-vdW-DF2 against r²SCAN+rVV10": {"on_each_member's_sign": {"agree": 2, "disagree": 0}, "on_each_pair's_order": {"agree": 1, "disagree": 0}, "mean_difference": 0.405, "mean_absolute_difference_as_percent_of_the_mean_size": 14.3, "mean_absolute_difference_in_changes_between_members_as_percent_of_their_mean_size": 4.2}, "RPBE against r²SCAN+rVV10": {"on_each_member's_sign": {"agree": 2, "disagree": 0}, "on_each_pair's_order": {"agree": 1, "disagree": 0}, "mean_difference": 0.965, "mean_absolute_difference_as_percent_of_the_mean_size": 34.1, "mean_absolute_difference_in_changes_between_members_as_percent_of_their_mean_size": 4.2}}}]}